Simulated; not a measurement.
{"formula": "Pt6AlSn", "space_group": "P4/mmm", "property": "Bader charges", "method": {"name": "r²SCAN, with Bader's analysis of the density", "program": "our DFT code", "known_error": "In our tests on over 100 crystals, our DFT code's and VASP's mean charges of an element differed by 0.01 e in the median, and by about 0.3 e at most, in perchlorates, where our DFT code's match a calculation with all the electrons."}, "notes": ["Sites are numbered by element in the order of the structure's list, and are given only where an element's atoms differ by 0.05 e or more.", "A Bader charge is not an oxidation state: in a salt it's usually smaller, and in an alloy it also counts how the atoms share the space.", "Our own script averages the atoms' charges, and gives any maximum of the density on a bond between two like atoms of a non-metal or metalloid to those atoms.", "Electrons between the atoms, as in an electride, count as an atom's unless the density has a maximum there.", "The values leave out spin–orbit coupling."], "structure": {"cell": {"a": 3.955, "c": 7.932}, "sites": [["Pt", "1a", 0, 0, 0], ["Pt", "1b", 0, 0, 0.5], ["Pt", "4i", 0, 0.5, 0.2383], ["Al", "1c", 0.5, 0.5, 0], ["Sn", "1d", 0.5, 0.5, 0.5]], "relaxed_in": "r²SCAN", "starting_structure": "a calculated one from the Alexandria database"}, "values": {"mean_charges_e": {"Pt": -0.56, "Al": 2.17, "Sn": 1.22}, "charges_of_unlike_sites_e": {"Pt1": -0.57, "Pt2": -0.49, "Pt3": -0.58}, "mean_basin_volumes_Å3": {"Pt": 17.6, "Al": 5.2, "Sn": 13.5}}, "ground_state": {"method": "r²SCAN", "program": "our DFT code", "energy_above_hull_meV_per_atom": 1, "magnetic_order": "none"}, "run_times": {"this_property": ["Our DFT code, r²SCAN single point with Bader charges (8 atoms, 810 k-points): 22 s on 4 vCPUs (AMD EPYC)."]}}